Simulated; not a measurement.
{"formula": "Mo2Ru3Ga", "space_group": "P4/mmm", "property": "orbital make-up of the electronic states", "method": {"name": "r²SCAN, with Löwdin's projections of the states", "program": "our DFT code", "known_error": "In our tests on 61 crystals, our DFT code and VASP agreed within 0.05 eV on a centre and 1 point on a share nine times in ten, but another choice of orbitals often changes a share by 10 to 60% of itself, and typically moves a centre by 0.1 eV, or by 0.3 for an early metal's d and 0.7 for a metal's p."}, "notes": ["Our DFT code projects the states on free atoms' orbitals, made orthogonal by Löwdin's method, and our own script averages over energy, so counts and shares are approximate.", "A shell's centre is the mean energy of the middle 80% of its filled states, over all its element's atoms, and its marks are the means around their 10% and 90% points. Its count includes its share of the bonds, so a formally empty shell has one too.", "Energies are from the Fermi level, and states are counted down to −12 eV, or −17 for Mo 4d, Ga 4s and Ga 4p. A shell may have gaps between its marks, so its centre is a mean and needn't be a level. Weight in a distant band can pull a mark far out, and the centre too.", "Densities of states are of both spins, and are converged to about 5%, except beside narrow peaks and in dips. Those at the Fermi level are averaged over about 0.1 eV, so beside a steep edge they take in its tail.", "The rest of the states lies in shells that aren't named, such as most elements' outer s, or in no orbital, as between the atoms. Most metals' empty p shells aren't projected on, so their neighbours' counts and shares take in part of that weight."], "structure": {"cell": {"a": 2.887, "c": 10.241}, "sites": [["Mo", "2g", 0, 0, 0.1771], ["Ru", "1c", 0.5, 0.5, 0], ["Ru", "2h", 0.5, 0.5, 0.3439], ["Ga", "1b", 0, 0, 0.5]], "relaxed_in": "r²SCAN", "starting_structure": "a calculated one from the Alexandria database"}, "values": {"filled_shells": {"Mo 4d": {"electrons_per_atom": 5.0, "centre_eV": -2.84, "lower_mark_eV": -5.0, "upper_mark_eV": -0.5}, "Ru 4d": {"electrons_per_atom": 7.3, "centre_eV": -2.72, "lower_mark_eV": -4.9, "upper_mark_eV": -0.7}, "Ga 4s": {"electrons_per_atom": 1.0, "centre_eV": -7.68, "lower_mark_eV": -10.0, "upper_mark_eV": -3.2}, "Ga 4p": {"electrons_per_atom": 2.1, "centre_eV": -4.17, "lower_mark_eV": -8.0, "upper_mark_eV": -1.1}}, "states_at_the_fermi_level_per_eV_per_atom": 0.83, "mean_states_per_eV_per_atom_in_ranges_from_the_fermi_level": {"−1.5 to 0 eV": 1.0, "−0.3 to 0 eV": 0.93, "0 to 0.3 eV": 0.75, "0 to 1.5 eV": 0.68}, "shares_at_the_fermi_level_percent": {"Ru 4d": 51, "Mo 4d": 37, "Ga 4p": 3, "Ga 4s": 1, "the rest": 8}, "states_at_the_fermi_level_per_eV_per_atom_of_its_element": {"Mo 4d": 0.92, "Ru 4d": 0.85, "Ga 4s": 0.034, "Ga 4p": 0.17}}, "ground_state": {"method": "r²SCAN", "program": "our DFT code", "energy_above_hull_meV_per_atom": 85, "magnetic_order": "none"}, "notes_on_the_results": {"notes": ["Within 1.5 eV of the Fermi level the density of states, per eV and atom and averaged over about 0.1 eV, is highest (1.23) at the upper end of that range. Within 1.5 eV of the Fermi level it is lowest (0.41) at +0.80 eV."]}, "run_times": {"this_property": ["Our DFT code, r²SCAN single point with density of states (6 atoms, 576 k-points, 3,703-point k-mesh for the density of states): 59 s on 4 vCPUs (Intel Xeon)."]}}